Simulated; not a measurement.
{"formula": "HfNbPd", "space_group": "P4/nmm", "property": "relaxed structure and formation energy", "method": {"name": "r²SCAN", "program": "dft", "known_error": "On alloys and other crystals with few anions or none in our tests, it missed measured formation enthalpies by 0.05 eV per atom and volumes by 1.5% on average. Its competing phases and elements may have used any of our builds. Put on one zero, their energies agreed within 0.13 meV per atom in nine of ten, but about one magnetic run in fifty ended in another state."}, "notes": ["A learned potential took the relaxation's first steps, and DFT finished it. No distortion of lower symmetry was looked for, except any that an order of spins or orbitals brings, so the crystal may be unstable against one.", "The values with spin–orbit coupling rest on a further run, with no atom moved. All the others leave it out.", "The hull is built from a list of measured and predicted phases of these elements, in the same method. Most of those were relaxed by a learned potential and then loosely by DFT, which in a few left the potential's cell as it was.", "In our tests the cohesive energies of 22 transition metals missed by 0.4 eV per atom on average, and a compound carries its elements' errors in proportion.", "The states at the Fermi level are averaged over about 0.1 eV.", "The formation energy is relative to hcp Hf, bcc Nb and fcc Pd (ferromagnetic in r²SCAN, unlike the real metal; the moments lower that metal by about 10 meV per Pd atom).", "Our list of phases has no other structure of this formula, so none was compared."], "values": {"formation_energy_eV_per_atom": -0.443, "energy_above_hull_meV_per_atom": 15, "cohesive_energy_eV_per_atom": 6.07, "band_gap_eV": 0.0, "states_at_fermi_level_per_eV_per_atom": 0.72, "unenhanced_sommerfeld_coefficient_mJ_per_K2_per_mol_of_atoms": 1.7, "density_g_per_cm3": 11.55, "volume_Å3_per_atom": 18.1, "magnetic_order": "none", "formation_energy_with_spin_orbit_eV_per_atom": -0.444, "band_gap_with_spin_orbit_eV": 0.0, "states_at_fermi_level_with_spin_orbit_per_eV_per_atom": 0.73, "dimensions_of_bonding": 3, "is_polar": false, "nearest_neighbours_Å": {"Hf–Pd": 2.75, "Nb–Nb": 2.76}, "neighbours": {"Hf": "5 Pd (4 at 2.75 and 1 at 2.94 Å), 5 Nb (4 at 3.04 and 1 at 3.20 Å) and 4 Hf at 3.42 Å", "Nb": "8 Nb (4 at 2.76 and 4 at 3.42 Å), 5 Hf (4 at 3.04 and 1 at 3.20 Å) and 1 Pd at 3.18 Å", "Pd": "5 Hf (4 at 2.75 and 1 at 2.94 Å), 4 Pd at 2.91 Å and 1 Nb at 3.18 Å"}, "lowest_mixture_of_other_formulas": [{"formula": "Hf2Nb2Pd", "space_group": "I4/mmm", "share_of_atoms": 0.476, "formation_energy_eV_per_atom": -0.323, "structure_is_by_analogy": true}, {"formula": "Hf3Pd5", "space_group": "P4/mmm", "share_of_atoms": 0.381, "formation_energy_eV_per_atom": -0.797, "structure_is_by_analogy": true}, {"formula": "Nb", "share_of_atoms": 0.143}], "energy_above_that_mixture_meV_per_atom": 15}, "structure": {"origin_choice": 2, "cell": {"a": 3.415, "c": 9.313}, "sites": [["Hf", "2c", 0.25, 0.25, 0.2291], ["Nb", "2c", 0.25, 0.25, 0.5722], ["Pd", "2c", 0.25, 0.25, 0.9132]], "relaxed_in": "r²SCAN", "before_relaxation": {"source": "a calculated one from the Alexandria database", "space_group": "P4/nmm", "origin_choice": 2, "cell": {"a": 3.431, "c": 9.353}, "sites": [["Hf", "2c", 0.25, 0.25, 0.2303], ["Nb", "2c", 0.25, 0.25, 0.573], ["Pd", "2c", 0.25, 0.25, 0.9128]]}}, "notes_on_the_results": {"notes": ["The relaxed crystal is itself among the listed phases, one from Alexandria.", "No lower state came from starting with parallel or opposed spins."]}, "run_times": {"relaxation_and_ground_state": ["The learned potential PET-MAD, first guess at the structure, which DFT may not use (6 atoms): 20 s on 4 vCPUs (AMD EPYC).", "r²SCAN single point, 11 runs: from 7 s (6 atoms, 300 k-points, light settings) to 31 s (12 atoms, 150 k-points, spin-polarised, light settings) on 4 vCPUs (AMD EPYC), summing to 3.0 min.", "r²SCAN single point (12 atoms, 144 k-points, spin-polarised, light settings): 14 s on 16 vCPUs (AMD EPYC).", "r²SCAN relaxation (6 atoms, 324 k-points, 6 steps): 17 s on 4 vCPUs (AMD EPYC).", "r²SCAN relaxation (6 atoms, 800 k-points, 4 steps): 9 s on 16 vCPUs (AMD EPYC).", "r²SCAN single point with band energies (6 atoms, 384 k-points, bands at 205 k-points): 17 s on 4 vCPUs (AMD EPYC).", "r²SCAN single point with density of states (6 atoms, 216 k-points, 1,728-point k-mesh for the density of states): 19 s on 4 vCPUs (AMD EPYC).", "r²SCAN+SOC single point with density of states (6 atoms, 216 k-points, 1,728-point k-mesh for the density of states): 19 s on 16 vCPUs (AMD EPYC).", "Together these used 28 vCPU-minutes."]}}